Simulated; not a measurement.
{"formula": "LiYb4AuO8", "space_group": "Cmmm", "property": "relaxed structure and formation energy", "method": {"name": "r²SCAN", "program": "our DFT code", "known_error": "On oxides and halides in our tests, it missed measured formation enthalpies by 0.07 eV per atom and volumes by 1% on average. Its competing phases and elements may have used any of our builds. Put on one zero, their energies agreed within 0.13 meV per atom in nine of ten, but about one magnetic run in fifty ended in another state."}, "notes": ["A learned potential took the relaxation's first steps, and DFT finished it. No distortion of lower symmetry was looked for, except any that an order of spins or orbitals brings, so the crystal may be unstable against one.", "The values with spin–orbit coupling rest on a further run, with no atom moved and the spins started along c. All the others leave it out. In our tests on six compounds, our DFT code and VASP differed by 0.01 eV per atom on average in the coupling's effect on the formation energy.", "The hull is built from a list of measured and predicted phases of these elements, in the same method. Most of those were relaxed by a learned potential and then loosely by DFT, which in a few left the potential's cell as it was.", "In our tests the cohesive energies of 22 transition metals missed by 0.4 eV per atom on average, and a compound carries its elements' errors in proportion.", "A label such as Yb1 counts that element's sites, in the structure's order.", "The formation energy is relative to bcc Li, fcc Yb, fcc Au and O₂ molecules.", "Our list of phases has no other structure of this formula, so none was compared.", "r²SCAN binds trivalent Yb too weakly, by about 0.6 eV for each Yb atom beyond its usual error, and divalent YbCl₂ by 0.4, in our tests against measurement. It also puts Yb's filled 4f levels too high, which narrows the gap of a compound of divalent Yb or closes it.", "Its gap is called direct or indirect in the zone of the magnetic cell, which is twice as large as the crystal's primitive cell and folds its bands.", "Beside the open 4f shell of trivalent Ce, Eu or Yb, the gap in r²SCAN usually opens at the 4f levels, and was 4 to 8 times too narrow in our tests on five oxides.", "r²SCAN can choose the wrong magnetic order, or give one to a crystal that really has none."], "caution": "Some of these results are doubtful; see the notes after them.", "values": {"formation_energy_eV_per_atom": -2.699, "energy_above_hull_meV_per_atom": 72, "cohesive_energy_eV_per_atom": 5.26, "band_gap_eV": 0.57, "gap_is_direct": true, "least_direct_gap_eV": 0.57, "density_g_per_cm3": 10.08, "volume_Å3_per_atom": 12.05, "magnetic_order": "antiferromagnetic", "kind_of_order_is_decided_in_this_method": true, "net_moment_μB_per_formula_unit": 0.0, "formation_energy_with_spin_orbit_eV_per_atom": -2.738, "band_gap_with_spin_orbit_eV": 0.49, "dimensions_of_bonding": 3, "is_polar": false, "nearest_neighbours_Å": {"Li–O": 1.89, "Au–O": 1.96, "Yb–O": 2.23}, "neighbours": {"Li": "4 O at 1.89 Å [LiO₄ square]", "Yb1": "8 O (4 at 2.23 and 4 at 2.58 Å) [YbO₈ cube]", "Yb2": "8 O (4 at 2.23 and 4 at 2.59 Å) [YbO₈ cube]", "Au": "4 O at 1.96 Å [AuO₄ square]", "O1": "4 Yb at 2.23 Å", "O2": "1 Li at 1.89 Å, 1 Au at 1.96 Å and 4 Yb (2 at 2.58 and 2 at 2.59 Å)"}, "shortest_distances_of_other_pairs_Å": {"Li–Yb": 3.22, "Yb–Au": 3.22, "Yb–Yb": 3.45, "Li–Au": 3.85}, "lowest_mixture_of_other_formulas": [{"formula": "Yb2O3", "space_group": "Ia-3", "share_of_atoms": 0.714, "formation_energy_eV_per_atom": -3.469, "structure_is_from": "the Materials Project"}, {"formula": "LiAuO2", "space_group": "P4_2/mmc", "share_of_atoms": 0.286, "formation_energy_eV_per_atom": -1.025, "structure_is_by_analogy": true}], "energy_above_that_mixture_meV_per_atom": 72}, "structure": {"cell": {"a": 5.447, "b": 11.378, "c": 5.446}, "sites": [["Li", "2a", 0, 0, 0], ["Yb", "4i", 0, 0.3485, 0], ["Yb", "4j", 0, 0.1517, 0.5], ["Au", "2c", 0.5, 0, 0.5], ["O", "8m", 0.25, 0.25, 0.2498], ["O", "8o", 0.2452, 0, 0.2452]], "relaxed_in": "r²SCAN", "before_relaxation": {"source": "a guess, made by putting other elements into another crystal's structure, and relaxing or resizing it with learned potentials", "space_group": "Cmmm", "cell": {"a": 5.447, "b": 11.365, "c": 5.448}, "sites": [["Li", "2a", 0, 0, 0], ["Yb", "4i", 0, 0.3481, 0], ["Yb", "4j", 0, 0.1522, 0.5], ["Au", "2c", 0.5, 0, 0.5], ["O", "8m", 0.25, 0.25, 0.2495], ["O", "8o", 0.2444, 0, 0.2448]]}}, "notes_on_the_results": {"notes": ["Through its 4 O, Li shares edges with 8 Yb, and corners with 4 Au. Through its 8 O, each Yb shares a face with 1 Yb, edges with 2 Li, 8 Yb and 2 Au, and corners with 4 Yb. Through its 4 O, Au shares edges with 8 Yb, and corners with 4 Li.", "The relaxed crystal is itself among the listed phases, one built by analogy with a form of LiLa₄AuO₈.", "Spin–orbit coupling changes the gap by at most a third, and on average narrows the direct gaps by under a third of the least one, so the bands are taken not to be inverted by it. Its band edges weren't searched for again with spin–orbit coupling, so its gap with that may be too wide."]}, "run_times": {"relaxation_and_ground_state": ["The learned potential PET-MAD, first guess at the structure, which DFT may not use (14 atoms): 9 s on 4 vCPUs (AMD EPYC).", "Our DFT code, r²SCAN single point, 10 runs (14 atoms): from 14 s (96 k-points, light settings) to 34 s (96 k-points, spin-polarised, light settings) on 4 vCPUs (Intel Xeon), summing to 4.1 min.", "Our DFT code, r²SCAN single point, 23 runs (spin-polarised): from 16 s (28 atoms, 48 k-points, light settings) to 52 s (28 atoms, 64 k-points, light settings) on 16 vCPUs (Intel Xeon), summing to 12 min.", "Our DFT code, r²SCAN relaxation (14 atoms, 120 k-points, spin-polarised, 6 steps): 18 s on 16 vCPUs (Intel Xeon).", "Our DFT code, r²SCAN single point with band energies, 3 runs (28 atoms, spin-polarised): from 26 s (48 k-points, bands at 11 k-points) to 2.6 min (128 k-points, bands at 99 k-points) on 16 vCPUs (Intel Xeon), summing to 3.7 min.", "Our DFT code, r²SCAN+SOC single point with band energies (28 atoms, 48 k-points, bands at 11 k-points): 94 s on 16 vCPUs (Intel Xeon).", "Together these used 4.9 vCPU-hours."]}}